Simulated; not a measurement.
{"formula": "CaAc2VO6", "space_group": "P2_1/c", "property": "band gap", "method": {"name": "HSE06, without phonons or spin–orbit coupling, but for the values that name the coupling", "program": "dft", "known_error": "In our tests on seven magnetic oxides of Ti or V, HSE06's gap was 0.9 to 2.2 eV wider than the measured one."}, "notes": ["Whether the gap is direct is judged in the zone of the magnetic cell, which is twice as large as the crystal's primitive cell and folds its bands.", "Excitations within a partly filled d shell can absorb light far below this gap.", "That is with the moments along c, and is only an estimate, since a magnet's band edges may be other states in the two methods.", "The remaining notes are on the crystal's structure and ground state.", "r²SCAN+U can choose the wrong magnetic order, or give one to a crystal that really has none.", "A U can give moments to a compound with one d electron that really has none, as it does the metal SrVO₃, and VO₂, whose ions really pair."], "structure": {"cell": {"a": 5.838, "b": 5.909, "c": 9.945, "beta": 125.54}, "sites": [["Ca", "2a", 0, 0, 0], ["Ac", "4e", 0.2623, 0.0382, 0.7503], ["V", "2d", 0.5, 0, 0.5], ["O", "4e", 0.1928, 0.021, 0.2759], ["O", "4e", 0.2765, 0.6985, 0.0441], ["O", "4e", 0.3543, 0.2299, 0.0498]], "relaxed_in": "r²SCAN+U (U = 1 eV on V)", "starting_structure": "a calculated one from the Alexandria database"}, "values": {"band_gap_eV": 2.82, "gap_type": "indirect, but nearly direct", "least_direct_gap_eV": 2.84, "band_gap_with_spin_orbit_eV": 2.82, "sizes_of_the_largest_moments_within_atomic_spheres_μB": {"V": 0.78}}, "ground_state": {"method": "r²SCAN+U", "program": "dft", "energy_above_hull_meV_per_atom": 3, "band_gap_eV": 1.24, "band_gap_with_spin_orbit_eV": 1.23, "magnetic_order": "antiferromagnetic"}, "notes_on_the_results": {"notes": ["Spin–orbit coupling doesn't change the gap in r²SCAN+U on this structure, and so is taken not to change HSE06's."]}, "run_times": {"this_property": ["HSE06 single point with band energies (40 atoms, 8 k-points, bands at 1 k-point, spin-polarised): 1.8 min on 32 vCPUs (Intel Xeon)."]}}